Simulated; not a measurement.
{"material": "amorphous SiO₂/largely crystalline HfO₂ with an oxide layer of 75% V and 25% Dy", "family": "dipole layers between amorphous silica and largely crystalline hafnia", "design": {"dopant": "V", "codopant": "Dy", "share": 25}, "added_cations_1e14_per_cm2": {"Dy": 1.81, "V": 5.44}, "method": "Learned potentials made this structure. NEP89 quenched the two films, and PET-MAD relaxed them, and then, with every mass set to 25 u, melted the middle of the stack at 5000 K, held it at 3200 K for 4.5 ps, cooled it to 1400 K in 9 ps and then to 100 K, and relaxed it. r²SCAN in our DFT code at 500 eV (PAW, Γ point, dipole correction) then relaxed it for up to 12 steps, towards 0.12 eV/Å. Atoms tagged 0 stayed where the potentials put them, and those tagged 2 moved as one body. The undoped stacks' and crystalline oxides' values were calculated beforehand in our DFT code, with the same PAW files. A threshold shift is the vacuum step of a blank, which is the same stack with a layer of HfO₂, less this stack's. The learned potential is poor for open 4f shells, so it melted Y in place of Dy, and only the DFT relaxation tells the two apart. There Dy is trivalent, with its 4f electrons held in the core, so their levels are left out of the gap.", "check_against_measurements": "This method missed its check: for six elements, differences between mean shifts were 0.32 V off, where 0.25 was allowed and predicting no change gives 0.44. That supports a large change's direction, and not its size. The other quantities are unchecked. Measured with Dy alone, in other stacks: about −0.25 V from a 1 nm cap, of which an unknown share reached the interface (Van Elshocht et al., Journal of Vacuum Science and Technology B 27, 209, 2009). No measured shift was compared for V.", "limits": "There is no silicon channel, gate metal or fixed charge, and the layer was put at the interface by hand. The potentials have no explicit long-range electrostatics. PET-MAD's energies favour large dipoles more than r²SCAN's do, so it probably exaggerates differences between layers. The slab's free faces can set its gap. The melt's height is fixed by an assumed volume for each oxide, which the added thickness mostly repeats.", "note": "This is one small glass. Its step scatters from glass to glass by 0.6 to 1.2 V, depending on the layer, so only the mean of many is a prediction. A state's shares are as our DFT code divides it among the atoms, and another division would give other shares.", "caution": "Some of these results are doubtful; see the notes after them.", "zero_of_the_shifts": "The blank only adds HfO₂ to HfO₂, which should shift nothing, yet its vacuum step lies 0.26 ± 0.05 V from that of the stack with no layer, for an unknown cause. So the zero of these shifts is unsure by about that much, and those from the blank were mostly more negative than the measured ones. This layer's mean shift is negative from the blank and positive from the stack with no layer, so the calculation doesn't show which way it moves a threshold.", "threshold_shift_of_all_cells_V": {"mean": -0.246, "standard_error": 0.07, "cells": 124, "mean_from_the_stack_with_no_layer": 0.017}, "r2SCAN": {"vacuum_step_hafnia_less_silica_eV": -1.289, "slab_gap_eV": 1.92, "highest_filled_state_shares": {"Si": 0.0, "O": 0.95, "Hf": 0.05, "V": 0.01, "Dy": 0.0}, "lowest_empty_state_shares": {"Si": 0.01, "O": 0.23, "Hf": 0.01, "V": 0.74, "Dy": 0.0}, "threshold_shift_V": -0.853, "largest_force_left_eV_per_angstrom": 0.073, "dopants": {"Dy": {"effective_coordination_number": 5.29, "oxygen_bond_angstrom": 2.253, "share_of_its_oxygens_on_Si": 0.25, "share_of_its_oxygens_on_Hf": 0.67}, "V": {"effective_coordination_number": 4.08, "oxygen_bond_angstrom": 1.752, "share_of_its_oxygens_on_Si": 0.21, "share_of_its_oxygens_on_Hf": 0.62}}, "Si_O_Si_bridges": 43, "oxygens_on_one_Si": 10, "O_O_bonds": 0}, "structure_from_the_learned_potentials": {"cell_angstrom": [10.5, 10.5, 30.0], "elements": "Si Si O O O Si O Si Si O O Si O O Si O O O O O O Si O O Si Si Si Si O O O Si O O O O Si O Si O O O O O Si O O O Si O O Si O Si O O Si O O O Si O Si O O O O O Si O Si O Hf O Hf O O O O O O O O O Hf Hf Hf Hf O O O O O O O Hf Hf Hf O O O O O Hf Hf O O O O Hf O Hf O O O Hf O Hf Hf O Hf O O Hf O O O O Hf Hf Hf O Hf O O O O O Hf O Hf O O O V V Dy O O V O O V O O O O O V O O O O Dy V O O O O O", "tags": "11010011101110000100101101000010011000100000001101111100010111110011101111111111112121212122211211222122222122221212212212121221212111212111122211111111111111111111111111", "positions_angstrom": [[8.453, 5.792, 13.025], [5.773, 7.572, 9.632], [6.332, 1.3, 5.306], [3.716, 4.147, 11.84], [5.314, 8.679, 8.514], [4.929, 1.329, 6.16], [4.646, 1.76, 11.864], [7.648, 3.97, 10.643], [1.917, 9.972, 13.454], [9.841, 3.925, 7.033], [6.052, 3.775, 10.769], [8.878, 1.295, 11.656], [2.412, 1.629, 10.355], [1.359, 10.039, 5.553], [8.41, 9.022, 7.5], [3.289, 8.158, 5.733], [5.456, 6.79, 6.529], [8.158, 5.246, 11.535], [3.045, 9.826, 7.746], [9.927, 9.384, 7.071], [4.54, 6.644, 10.131], [8.284, 3.799, 7.495], [10.368, 1.211, 10.994], [1.016, 0.805, 13.817], [10.483, 0.13, 6.198], [9.839, 8.316, 13.08], [7.74, 1.018, 6.08], [6.879, 6.454, 7.224], [4.402, 2.863, 6.24], [0.426, 1.409, 7.068], [8.385, 2.787, 11.44], [3.821, 6.833, 6.512], [3.861, 0.31, 5.47], [5.862, 3.558, 13.404], [7.112, 6.591, 13.506], [8.003, 7.577, 6.895], [0.567, 2.962, 7.459], [3.082, 6.84, 7.99], [0.958, 2.312, 10.49], [7.867, 2.301, 7.067], [8.279, 9.181, 9.092], [9.19, 0.723, 5.327], [6.716, 6.516, 8.843], [3.444, 5.372, 5.886], [4.472, 10.071, 8.519], [1.948, 3.514, 6.885], [3.16, 4.254, 14.699], [4.317, 10.41, 10.069], [2.856, 9.693, 6.115], [9.771, 6.697, 12.993], [8.967, 1.007, 13.256], [3.475, 5.826, 9.192], [6.581, 8.322, 10.831], [9.984, 4.412, 15.468], [8.104, 3.951, 9.087], [0.556, 2.949, 9.077], [3.469, 4.04, 6.835], [0.889, 8.798, 13.022], [7.447, 10.14, 6.862], [4.188, 6.43, 13.629], [5.098, 3.319, 12.025], [2.864, 10.331, 12.216], [2.232, 4.697, 11.606], [1.103, 3.531, 11.565], [3.98, 4.497, 8.34], [5.157, 0.792, 7.693], [2.239, 5.471, 10.176], [7.769, 0.311, 11.005], [3.558, 0.816, 11.155], [7.414, 4.981, 6.799], [7.933, 9.233, 10.668], [9.076, 8.768, 11.708], [5.687, 3.035, 19.145], [6.175, 3.391, 21.085], [9.608, 8.923, 16.436], [0.777, 5.405, 15.51], [9.986, 0.166, 20.733], [8.135, 1.957, 18.604], [5.923, 0.97, 19.308], [9.18, 8.762, 14.478], [4.998, 10.406, 17.098], [9.186, 4.218, 16.846], [2.396, 9.61, 24.685], [5.865, 6.662, 20.806], [2.394, 2.926, 23.16], [2.441, 3.88, 19.244], [5.893, 8.175, 23.165], [3.697, 8.992, 16.324], [4.144, 6.772, 22.679], [7.768, 1.657, 15.593], [9.395, 9.606, 24.69], [7.644, 9.294, 22.873], [2.393, 1.55, 24.632], [9.897, 8.178, 20.922], [1.993, 2.727, 21.045], [4.146, 0.261, 24.257], [0.556, 6.377, 20.605], [1.467, 6.456, 17.431], [2.394, 6.8, 24.635], [0.644, 9.293, 22.87], [0.647, 6.772, 22.678], [2.653, 9.748, 17.752], [0.644, 4.043, 22.867], [5.894, 2.927, 23.16], [7.645, 0.259, 24.258], [2.392, 4.358, 24.686], [7.642, 6.774, 22.679], [2.429, 5.465, 20.518], [4.143, 1.522, 22.676], [7.645, 5.51, 24.258], [0.647, 1.522, 22.674], [9.394, 2.926, 23.159], [7.614, 9.585, 17.012], [5.896, 4.355, 24.689], [9.475, 2.636, 20.897], [4.144, 5.51, 24.261], [7.646, 1.522, 22.675], [6.856, 1.008, 17.196], [0.645, 5.509, 24.258], [9.395, 6.797, 24.633], [9.286, 3.774, 18.972], [4.145, 4.044, 22.872], [2.185, 7.99, 21.092], [9.394, 8.176, 23.164], [1.758, 0.18, 20.089], [4.147, 9.296, 22.868], [9.394, 1.546, 24.628], [4.551, 4.756, 19.129], [2.395, 8.176, 23.163], [3.91, 0.148, 18.999], [0.645, 0.261, 24.256], [3.719, 2.27, 19.084], [3.918, 7.178, 20.358], [2.824, 9.629, 14.725], [5.894, 9.604, 24.694], [5.742, 5.539, 15.724], [9.395, 4.356, 24.687], [9.232, 5.324, 20.597], [4.511, 5.764, 17.401], [7.455, 9.032, 19.635], [7.204, 5.25, 20.965], [5.895, 1.544, 24.627], [7.645, 4.044, 22.87], [5.892, 6.795, 24.635], [0.707, 1.618, 20.538], [7.296, 8.261, 18.175], [6.89, 3.575, 15.242], [3.119, 6.795, 15.915], [2.717, 4.703, 17.399], [10.055, 1.294, 14.618], [8.775, 4.754, 14.308], [5.885, 2.876, 17.109], [5.62, 6.746, 14.44], [10.204, 9.671, 18.437], [4.431, 9.068, 20.018], [1.836, 5.675, 12.862], [3.307, 7.108, 18.334], [5.87, 7.294, 17.927], [2.546, 5.67, 14.478], [8.696, 7.426, 17.671], [0.642, 2.453, 18.998], [0.546, 5.019, 18.79], [5.446, 8.205, 15.212], [7.9, 0.742, 20.497], [0.431, 9.267, 19.859], [0.826, 7.574, 19.017], [10.119, 0.388, 16.011], [0.768, 7.957, 16.351], [10.453, 2.943, 14.918], [7.344, 4.494, 19.084]]}, "structure_after_r2SCAN": {"cell_angstrom": [10.5, 10.5, 30.0], "elements": "Si Si O O O Si O Si Si O O Si O O Si O O O O O O Si O O Si Si Si Si O O O Si O O O O Si O Si O O O O O Si O O O Si O O Si O Si O O Si O O O Si O Si O O O O O Si O Si O Hf O Hf O O O O O O O O O Hf Hf Hf Hf O O O O O O O Hf Hf Hf O O O O O Hf Hf O O O O Hf O Hf O O O Hf O Hf Hf O Hf O O Hf O O O O Hf Hf Hf O Hf O O O O O Hf O Hf O O O V V Dy O O V O O V O O O O O V O O O O Dy V O O O O O", "tags": "11010011101110000100101101000010011000100000001101111100010111110011101111111111112121212122211211222122222122221212212212121221212111212111122211111111111111111111111111", "positions_angstrom": [[8.255, 5.814, 12.918], [5.749, 7.554, 9.627], [6.332, 1.3, 5.306], [3.586, 4.153, 11.714], [5.314, 8.679, 8.514], [4.929, 1.329, 6.16], [4.521, 1.767, 11.891], [7.529, 3.957, 10.596], [1.953, 9.822, 13.452], [9.841, 3.925, 7.033], [5.936, 3.709, 10.664], [8.763, 1.31, 11.607], [2.289, 1.468, 10.429], [1.359, 10.039, 5.553], [8.41, 9.022, 7.5], [3.289, 8.158, 5.733], [5.456, 6.79, 6.529], [7.99, 5.28, 11.425], [3.045, 9.826, 7.746], [9.927, 9.384, 7.071], [4.514, 6.623, 10.125], [8.284, 3.799, 7.495], [10.214, 1.198, 10.891], [1.159, 0.764, 13.722], [10.483, 0.13, 6.198], [9.749, 8.323, 13.016], [7.74, 1.018, 6.08], [6.879, 6.454, 7.224], [4.402, 2.863, 6.24], [0.426, 1.409, 7.068], [8.246, 2.798, 11.456], [3.821, 6.833, 6.512], [3.861, 0.31, 5.47], [5.706, 3.713, 13.294], [6.916, 6.597, 13.407], [8.003, 7.577, 6.895], [0.567, 2.962, 7.459], [3.082, 6.84, 7.99], [0.882, 2.242, 10.471], [7.867, 2.301, 7.067], [8.279, 9.181, 9.092], [9.19, 0.723, 5.327], [6.716, 6.516, 8.843], [3.444, 5.372, 5.886], [4.472, 10.071, 8.519], [1.948, 3.514, 6.885], [2.908, 4.273, 14.591], [4.317, 10.423, 10.063], [2.856, 9.693, 6.115], [9.578, 6.713, 12.95], [8.994, 1.044, 13.21], [3.443, 5.815, 9.183], [6.556, 8.301, 10.826], [9.742, 4.387, 15.278], [8.104, 3.951, 9.087], [0.556, 2.949, 9.077], [3.469, 4.04, 6.835], [0.821, 8.739, 13.027], [7.447, 10.14, 6.862], [3.912, 6.445, 13.481], [4.966, 3.336, 11.943], [2.947, 10.138, 12.23], [2.093, 4.676, 11.497], [1.009, 3.47, 11.53], [3.98, 4.497, 8.34], [5.157, 0.792, 7.693], [2.138, 5.462, 10.074], [7.65, 0.298, 11.025], [3.513, 0.732, 11.19], [7.414, 4.981, 6.799], [7.886, 9.235, 10.648], [9.098, 8.806, 11.608], [5.168, 3.134, 19.0], [5.663, 3.595, 20.897], [9.301, 9.03, 16.295], [0.459, 5.449, 15.354], [9.573, 0.238, 20.517], [7.775, 1.955, 18.385], [5.469, 1.137, 19.287], [8.99, 8.852, 14.328], [4.711, 10.388, 17.148], [8.839, 4.139, 16.595], [1.907, 9.754, 24.451], [5.413, 6.773, 20.516], [1.905, 3.07, 22.926], [1.958, 3.953, 19.08], [5.404, 8.319, 22.932], [3.519, 8.86, 16.471], [3.655, 6.915, 22.446], [7.109, 1.669, 15.37], [8.907, 9.75, 24.456], [7.155, 9.437, 22.639], [1.904, 1.694, 24.398], [9.425, 8.27, 20.696], [1.526, 2.857, 20.845], [3.657, 0.404, 24.023], [0.058, 6.426, 20.393], [1.05, 6.48, 17.227], [1.906, 6.944, 24.401], [0.156, 9.437, 22.636], [0.158, 6.916, 22.445], [2.319, 9.819, 17.647], [0.155, 4.187, 22.633], [5.405, 3.071, 22.926], [7.156, 0.403, 24.024], [1.903, 4.502, 24.452], [7.154, 6.917, 22.445], [1.946, 5.578, 20.334], [3.654, 1.666, 22.442], [7.156, 5.654, 24.025], [0.158, 1.665, 22.44], [8.906, 3.07, 22.926], [7.299, 9.741, 16.724], [5.407, 4.498, 24.455], [8.987, 2.716, 20.679], [3.655, 5.654, 24.027], [7.157, 1.666, 22.441], [6.422, 1.11, 17.037], [0.156, 5.653, 24.024], [8.906, 6.941, 24.399], [8.841, 3.78, 18.777], [3.656, 4.188, 22.638], [1.646, 8.151, 20.796], [8.906, 8.32, 22.93], [1.371, 0.278, 19.99], [3.659, 9.44, 22.634], [8.906, 1.69, 24.394], [4.074, 4.891, 18.996], [1.907, 8.32, 22.929], [3.487, 0.235, 18.935], [0.156, 0.404, 24.022], [3.236, 2.359, 18.884], [3.454, 7.21, 20.147], [2.741, 9.458, 14.772], [5.405, 9.748, 24.46], [5.441, 5.622, 15.606], [8.906, 4.5, 24.453], [8.77, 5.396, 20.404], [4.093, 5.734, 17.186], [6.976, 9.197, 19.297], [6.752, 5.368, 20.725], [5.407, 1.688, 24.393], [7.156, 4.188, 22.636], [5.403, 6.939, 24.401], [0.252, 1.67, 20.359], [6.802, 8.444, 17.824], [6.656, 3.695, 15.178], [2.806, 6.772, 15.757], [2.305, 4.728, 17.231], [10.197, 1.31, 14.427], [8.57, 4.692, 14.11], [5.468, 3.033, 17.0], [5.376, 6.781, 14.271], [9.958, 9.732, 18.257], [3.98, 9.108, 19.899], [1.614, 5.676, 12.696], [2.883, 7.177, 18.102], [5.274, 7.561, 17.525], [2.328, 5.699, 14.304], [8.181, 7.537, 17.415], [0.189, 2.451, 18.805], [0.093, 5.019, 18.603], [5.22, 8.247, 14.97], [7.469, 0.813, 20.31], [0.091, 9.288, 19.727], [0.331, 7.56, 18.794], [9.905, 0.49, 15.825], [0.407, 7.992, 16.17], [10.407, 2.987, 14.749], [6.912, 4.531, 18.872]]}, "notes_on_the_results": {"known_limit": "Where our DFT code holds a lanthanide's 4f shell in the core, it uses pslibrary's PAW files with an added f projector. That projector was set by agreement with VASP, so a repeat in VASP isn't wholly independent. "}, "run_times": ["melt and quench of 2 cells with the learned potential PET-MAD, 64 runs (170 atoms): 2,067 to 5,485 s each on 4 vCPUs (AMD EPYC, Intel Xeon).", "r²SCAN relaxation in our DFT code, 127 runs (170 atoms): 118 to 1,572 s each on 16 vCPUs (AMD EPYC, Intel Xeon).", "HSE06 single point in our DFT code, 4 runs (170 atoms): 917 to 1,765 s each on 16 vCPUs (AMD EPYC, Intel Xeon)."]}